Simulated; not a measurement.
{"formula": "Co2AgSn4", "space_group": "R-3m", "property": "relaxed structure and formation energy", "method": {"name": "r²SCAN", "program": "dft", "known_error": "On alloys and other crystals with few anions or none in our tests, it missed measured formation enthalpies by 0.05 eV per atom and volumes by 1.5% on average. Its competing phases and elements may have used any of our builds. Put on one zero, their energies agreed within 0.13 meV per atom in nine of ten, but about one magnetic run in fifty ended in another state."}, "notes": ["A learned potential took the relaxation's first steps, and DFT finished it. No distortion of lower symmetry was looked for, except any that an order of spins or orbitals brings, so the crystal may be unstable against one.", "The values with spin–orbit coupling rest on a further run, with no atom moved. All the others leave it out.", "The hull is built from a list of measured and predicted phases of these elements, in the same method. Most of those were relaxed by a learned potential and then loosely by DFT, which in a few left the potential's cell as it was.", "In our tests the cohesive energies of 22 transition metals missed by 0.4 eV per atom on average, and a compound carries its elements' errors in proportion.", "The states at the Fermi level are averaged over about 0.1 eV.", "A label such as Sn1 counts that element's sites, in the structure's order.", "The formation energy is relative to ferromagnetic fcc Co (lower in r²SCAN than its usual form), fcc Ag and grey Sn.", "Our list of phases has no other structure of this formula, so none was compared.", "r²SCAN puts the magnetic metals Cr, Fe and Co too low in energy beside many of their compounds, so one that has been made can seem unstable, most of all where that element is among its competing phases. In our tests, the formation energies of CoSb, Co₂P, Zr₂Co, HfCo₂, FeGe, FeSi and Cr₃Si lay about 0.1 to 0.2 eV per atom above measured ones, but those of Pt's alloys with Cr or Fe (CrPt₃, FePt, FePt₃ and Fe₃Pt) lay about as far below. r²SCAN puts grey tin, the reference for Sn, about 0.1 eV per atom too far below white tin, the metal (against the real difference in Mehl et al., arXiv:2010.07168). So a metal's formation energy can be about 0.1 eV too high for each Sn atom, as our fit to measured intermetallics also finds, with a wide scatter. That changes its energy above the hull only where elemental Sn is a competing phase."], "values": {"formation_energy_eV_per_atom": 0.087, "energy_above_hull_meV_per_atom": 87, "cohesive_energy_eV_per_atom": 3.54, "band_gap_eV": 0.0, "states_at_fermi_level_per_eV_per_atom": 0.5, "unenhanced_sommerfeld_coefficient_mJ_per_K2_per_mol_of_atoms": 1.17, "density_g_per_cm3": 8.5, "volume_Å3_per_atom": 19.55, "magnetic_order": "none", "formation_energy_with_spin_orbit_eV_per_atom": 0.089, "band_gap_with_spin_orbit_eV": 0.0, "states_at_fermi_level_with_spin_orbit_per_eV_per_atom": 0.5, "dimensions_of_bonding": 3, "is_polar": false, "nearest_neighbours_Å": {"Co–Sn": 2.59, "Co–Ag": 2.71}, "neighbours": {"Co": "7 Sn (3 at 2.59, 3 at 2.63 and 1 at 2.71 Å) and 1 Ag at 2.71 Å", "Ag": "2 Co at 2.71 Å and 6 Sn at 2.92 Å", "Sn1": "4 Co (3 at 2.59 and 1 at 2.71 Å) and 6 Sn (3 at 2.99 and 3 at 3.13 Å)", "Sn2": "3 Co at 2.63 Å, 3 Ag at 2.92 Å and 3 Sn at 3.13 Å"}, "lowest_mixture_of_other_formulas": [{"formula": "Sn", "share_of_atoms": 0.571}, {"formula": "Co", "share_of_atoms": 0.286}, {"formula": "Ag", "share_of_atoms": 0.143}], "energy_above_that_mixture_meV_per_atom": 87}, "structure": {"cell": {"a": 4.174, "c": 27.21}, "sites": [["Co", "6c", 0, 0, 0.0994], ["Ag", "3a", 0, 0, 0], ["Sn", "6c", 0, 0, 0.1991], ["Sn", "6c", 0, 0, 0.3939]], "relaxed_in": "r²SCAN", "before_relaxation": {"source": "a calculated one from the Alexandria database", "space_group": "R-3m", "cell": {"a": 4.211, "c": 27.448}, "sites": [["Co", "6c", 0, 0, 0.0995], ["Ag", "3a", 0, 0, 0], ["Sn", "6c", 0, 0, 0.1991], ["Sn", "6c", 0, 0, 0.3933]]}}, "notes_on_the_results": {"notes": ["No lower state came from starting with parallel or opposed spins."]}, "run_times": {"relaxation_and_ground_state": ["The learned potential PET-OMat, first guess at the structure, which DFT may not use (7 atoms): 8 s on 4 vCPUs (Intel Xeon).", "r²SCAN single point, 8 runs (7 atoms): from 7 s (338 k-points, light settings) to 26 s (338 k-points, spin-polarised, light settings) on 4 vCPUs (AMD EPYC), summing to 1.7 min.", "r²SCAN single point, 4 runs (14 atoms, spin-polarised, light settings): from 8 s (169 k-points) to 24 s (196 k-points) on 16 vCPUs (AMD EPYC), summing to 58 s.", "r²SCAN relaxation (7 atoms, 338 k-points, 5 steps): 16 s on 4 vCPUs (AMD EPYC).", "r²SCAN single point with band energies (7 atoms, 392 k-points, bands at 208 k-points): 11 s on 16 vCPUs (AMD EPYC).", "r²SCAN single point with density of states (7 atoms, 196 k-points, 1,568-point k-mesh for the density of states): 15 s on 4 vCPUs (AMD EPYC).", "r²SCAN+SOC single point with density of states (7 atoms, 196 k-points, 1,568-point k-mesh for the density of states): 20 s on 16 vCPUs (AMD EPYC).", "Together these used 33 vCPU-minutes."]}}